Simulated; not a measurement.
{"formula": "NiCu2P", "space_group": "R3m", "property": "orbital make-up of the electronic states", "method": {"name": "r²SCAN, with Löwdin's projections of the states", "program": "our DFT code", "known_error": "In our tests on 61 crystals, our DFT code and VASP agreed within 0.05 eV on a centre and 1 point on a share nine times in ten, but another choice of orbitals often changes a share by 10 to 60% of itself, and typically moves a centre by 0.1 eV, or by 0.3 for an early metal's d and 0.7 for a metal's p."}, "notes": ["Our DFT code projects the states on free atoms' orbitals, made orthogonal by Löwdin's method, and our own script averages over energy, so counts and shares are approximate.", "A shell's centre is the mean energy of the middle 80% of its filled states, over all its element's atoms, and its marks are the means around their 10% and 90% points. Its count includes its share of the bonds, so a formally empty shell has one too.", "Energies are from the Fermi level, and states are counted down to −12 eV, or −17 for P 3p. A shell may have gaps between its marks, so its centre is a mean and needn't be a level. Weight in a distant band can pull a mark far out, and the centre too.", "Densities of states are of both spins, and are converged to about 5%, except beside narrow peaks and in dips. Those at the Fermi level are averaged over about 0.1 eV, so beside a steep edge they take in its tail.", "The rest of the states lies in shells that aren't named, such as most elements' outer s, or in no orbital, as between the atoms. Most metals' empty p shells aren't projected on, so their neighbours' counts and shares take in part of that weight."], "values": {"filled_shells": {"Ni 3d": {"electrons_per_atom": 8.9, "centre_eV": -2.28, "lower_mark_eV": -4.6, "upper_mark_eV": -0.9}, "Cu 3d": {"electrons_per_atom": 9.7, "centre_eV": -3.12, "lower_mark_eV": -4.6, "upper_mark_eV": -1.7}, "P 3p": {"electrons_per_atom": 4.0, "centre_eV": -5.14, "lower_mark_eV": -7.5, "upper_mark_eV": -0.8}}, "states_at_the_fermi_level_per_eV_per_atom": 0.42, "mean_states_per_eV_per_atom_in_ranges_from_the_fermi_level": {"−1.5 to 0 eV": 0.82, "−0.3 to 0 eV": 0.49, "0 to 0.3 eV": 0.29, "0 to 1.5 eV": 0.25}, "shares_at_the_fermi_level_percent": {"Ni 3d": 34, "P 3p": 31, "Cu 3d": 22, "the rest": 13}, "states_at_the_fermi_level_per_eV_per_atom_of_its_element": {"Ni 3d": 0.57, "Cu 3d": 0.19, "P 3p": 0.52}}, "structure": {"cell": {"a": 3.795, "c": 11.585}, "sites": [["Ni", "3a", 0, 0, 0], ["Cu", "3a", 0, 0, 0.2197], ["Cu", "3a", 0, 0, 0.4465], ["P", "3a", 0, 0, 0.6518]], "relaxed_in": "r²SCAN", "starting_structure": "a calculated one from the Alexandria database"}, "ground_state": {"method": "r²SCAN", "program": "our DFT code", "energy_above_hull_meV_per_atom": 106, "magnetic_order": "none"}, "notes_on_the_results": {"notes": ["Within 1.5 eV of the Fermi level the density of states, per eV and atom and averaged over about 0.1 eV, is highest (1.95) at the lower end of that range. Within 1.5 eV of the Fermi level it is lowest (0.20) at +0.40 eV."]}, "run_times": {"this_property": ["Our DFT code, r²SCAN single point with density of states (4 atoms, 11×11×11 k-mesh, 21×21×21 k-mesh for the density of states): 54 s on 4 vCPUs (Intel Xeon)."]}}